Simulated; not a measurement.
{"formula": "V2Rh3In", "space_group": "P4/mmm", "property": "relaxed structure and formation energy", "method": {"name": "r²SCAN", "program": "dft", "known_error": "On magnetic metals in our tests, it missed measured formation enthalpies by 0.08 eV per atom and volumes by 2% on average. Its competing phases and elements may have used any of our builds. Put on one zero, their energies agreed within 0.13 meV per atom in nine of ten, but about one magnetic run in fifty ended in another state."}, "notes": ["A learned potential took the relaxation's first steps, and DFT finished it. No distortion of lower symmetry was looked for, except any that an order of spins or orbitals brings, so the crystal may be unstable against one.", "The hull is built from a list of measured and predicted phases of these elements, in the same method. Most of those were relaxed by a learned potential and then loosely by DFT, which in a few left the potential's cell as it was.", "In our tests the cohesive energies of 22 transition metals missed by 0.4 eV per atom on average, and a compound carries its elements' errors in proportion.", "The states at the Fermi level are averaged over about 0.1 eV.", "A label such as Rh1 counts that element's sites, in the structure's order.", "The formation energy is relative to bcc V, fcc Rh and tetragonal In.", "Our list of phases has no other structure of this formula, so none was compared.", "r²SCAN can give a metal moments that are too large, or that the real one lacks, and can choose the wrong order."], "caution": "Some of these results are doubtful; see the notes after them.", "structure": {"cell": {"a": 2.858, "c": 10.728}, "sites": [["V", "2g", 0, 0, 0.1619], ["Rh", "1c", 0.5, 0.5, 0], ["Rh", "2h", 0.5, 0.5, 0.3121], ["In", "1b", 0, 0, 0.5]], "relaxed_in": "r²SCAN", "before_relaxation": {"source": "a calculated one from the Alexandria database", "space_group": "P4/mmm", "cell": {"a": 2.854, "c": 10.943}, "sites": [["V", "2g", 0, 0, 0.1611], ["Rh", "1c", 0.5, 0.5, 0], ["Rh", "2h", 0.5, 0.5, 0.3117], ["In", "1b", 0, 0, 0.5]]}}, "values": {"formation_energy_eV_per_atom": -0.429, "energy_above_hull_meV_per_atom": 38, "cohesive_energy_eV_per_atom": 5.11, "band_gap_eV": 0.0, "states_at_fermi_level_per_eV_per_atom": 0.6, "unenhanced_sommerfeld_coefficient_mJ_per_K2_per_mol_of_atoms": 1.43, "density_g_per_cm3": 9.96, "volume_Å3_per_atom": 14.6, "magnetic_order": "antiferromagnetic", "kind_of_order_is_decided_in_this_method": false, "net_moment_μB_per_formula_unit": 0.0, "dimensions_of_bonding": 3, "is_polar": false, "nearest_neighbours_Å": {"V–Rh": 2.58, "Rh–In": 2.85}, "neighbours": {"V": "8 Rh (4 at 2.58 and 4 at 2.66 Å) and 4 V at 2.86 Å [cuboctahedron]", "Rh1": "8 V at 2.66 Å and 4 Rh at 2.86 Å [cuboctahedron]", "Rh2": "4 V at 2.58 Å, 4 In at 2.85 Å and 4 Rh at 2.86 Å [cuboctahedron]", "In": "8 Rh at 2.85 Å and 4 In at 2.86 Å [cuboctahedron]"}, "shortest_distances_of_other_pairs_Å": {"V–In": 3.63}, "lowest_mixture_of_other_formulas": [{"formula": "VRh", "space_group": "Cmmm", "share_of_atoms": 0.667, "formation_energy_eV_per_atom": -0.442, "structure_is_from": "the Materials Project"}, {"formula": "RhIn", "space_group": "Pm-3m", "share_of_atoms": 0.333, "formation_energy_eV_per_atom": -0.515, "structure_is_from": "the Materials Project"}], "energy_above_that_mixture_meV_per_atom": 38}, "notes_on_the_results": {"notes": ["The magnetic order is undecided, since the lowest states are too close to rank with confidence."]}, "run_times": {"relaxation_and_ground_state": ["The learned potential PET-OMat, first guess at the structure, which DFT may not use (6 atoms): 6 s on 4 vCPUs (AMD EPYC).", "r²SCAN single point, 12 runs: from 8 s (6 atoms, 128 k-points, spin-polarised) to 44 s (12 atoms, 256 k-points, spin-polarised, light settings) on 4 vCPUs (AMD EPYC), summing to 4.6 min.", "r²SCAN single point, 7 runs (spin-polarised): from 12 s (12 atoms, 256 k-points, light settings) to 55 s (24 atoms, 288 k-points) on 16 vCPUs (AMD EPYC), summing to 2.5 min.", "r²SCAN relaxation, 4 runs (spin-polarised): from 9 s (6 atoms, 486 k-points, 5 steps) to 81 s (24 atoms, 126 k-points, 6 steps) on 16 vCPUs (AMD EPYC), summing to 2.0 min.", "r²SCAN single point, 2 runs (12 atoms, 256 k-points, spin-polarised, light settings): 81 to 96 s each on 4 vCPUs (AMD EPYC).", "r²SCAN single point with band energies (6 atoms, 1,152 k-points, bands at 241 k-points, spin-polarised): 16 s on 16 vCPUs (AMD EPYC).", "Together these used 1.8 vCPU-hours."]}}